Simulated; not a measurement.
{"formula": "FrRb2SiF7", "space_group": "P4/mbm", "property": "refractive index and optical absorption", "method": {"name": "r²SCAN by independent particles, moved to HSE06's gap, without excitons, local fields, phonons or spin–orbit coupling", "program": "dft", "known_error": "In our tests on 54 crystals with direct gaps over 1.2 eV, it missed the refractive index measured below the gap by 3% on average, while Abbe numbers were about a quarter too high, and absorption near the edge was often only half the measured."}, "notes": ["The onsets rest on HSE06's gap, which is too narrow in such halides, and leave out excitons, which lower a real edge and so take back part of that error. In our tests on five, that gap lay from 1.5 eV under the measured edge of absorption to 0.3 above it.", "The remaining notes are on the crystal's structure and ground state.", "Nearly all the compounds of Fr from which the hull is built are copies of like elements' compounds, so a missing competing phase is likelier than usual.", "The gap of a halide in r²SCAN is typically 25 to 35% too narrow, by our tests.", "With spin–orbit coupling a gap in r²SCAN is usually too narrow, so it needn't be nearer the real one than the gap without."], "caution": "Some of these results are doubtful; see the notes after them.", "structure": {"cell": {"a": 8.111, "c": 5.89}, "sites": [["Fr", "2a", 0, 0, 0], ["Rb", "4h", 0.1939, 0.6939, 0.5], ["Si", "2d", 0, 0.5, 0], ["F", "2b", 0, 0, 0.5], ["F", "4g", 0.1472, 0.6472, 0], ["F", "8k", 0.3958, 0.8958, 0.2062]], "relaxed_in": "r²SCAN", "starting_structure": "a guess, made by putting other elements into another crystal's structure, with its cell estimated from like compounds, by learned potentials and a fit to DFT's volumes"}, "values": {"refractive_index_at_long_wavelengths": 1.47, "electronic_permittivity": 2.15, "refractive_index_at_589_nm": 1.47, "refractive_index_at_589_nm_by_polarisation": {"across c": 1.47, "along c": 1.48}, "birefringence_at_long_wavelengths": 0.007, "birefringence_at_589_nm": 0.008, "abbe_number": 100, "onset_of_direct_absorption_at_1_per_μm_eV": 7.68, "onset_above_band_gap_eV": 0.45, "onset_of_direct_absorption_at_10_per_μm_eV": 9.79, "direct_absorption_at_589_nm_per_μm": 0, "efficiency_of_an_ideal_solar_cell_0.5_μm_thick_by_direct_absorption_percent": 0.0}, "ground_state": {"method": "r²SCAN", "program": "dft", "energy_above_hull_meV_per_atom": 0, "magnetic_order": "none"}, "notes_on_the_results": {"notes": ["Every transition is moved up by 1.10 eV, which makes the least direct gap 7.23 eV, as in HSE06. That is also its band gap.", "The transition across r²SCAN's least direct gap, at Γ, is weak: its Kane energy 2|p|²/m is 0.78 eV, as a mean over polarisations (0.00 across c and 2.4 along c). That is summed over the 2 transitions within about 0.03 eV of the lowest. The first transition at that point whose mean Kane energy is 1 eV or more lies 2.29 eV higher.", "Direct absorption that is under 1 per μm, but can still matter in a thick piece, begins at the least direct gap of 7.23 eV.", "Some polarisation reaches 1 per μm at 7.28 eV, and at 8.10 eV all of them do, a spread of 0.82 eV. By axis, it is first reached at 8.10 eV across c and 7.28 eV along c.", "Spin–orbit coupling, which is left out, narrows the least direct gap by 0.17 eV, and may move the onsets by as much."]}, "run_times": {"this_property": ["HSE06 single point (22 atoms, 16 k-points): 22 s on 16 vCPUs (Intel Xeon).", "r²SCAN single point with independent-particle optics, 2 runs (22 atoms, 48 k-points): 41 s (1 k-point for the optics, 52 empty bands) and 10 min (83 empty bands, k·p interpolation between the k-points) on 4 vCPUs (Intel Xeon).", "Together these used 51 vCPU-minutes."]}}